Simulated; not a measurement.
{"formula": "BaNi5P2", "space_group": "Immm", "property": "optical response and colour of a metal", "method": {"name": "r²SCAN", "program": "dft", "known_error": "In our tests on 21 metals, its reflectance near 633 nm missed the measured one by 4 percentage points in the median, but by 19 to 28 in copper, TiN and AuAl₂, and in an earlier test by 38 in VN."}, "notes": ["The spectrum is that of independent particles, without local fields or spin–orbit coupling. The free electrons' damping isn't calculated, but taken as 0.1 eV. The transitions between bands are smeared by 0.1 eV, and their lifetimes, which would smooth peaks and dips, are left out.", "A reflectance is a flat surface's at normal incidence, and the colour is that of its mirror reflection in daylight. They and ε are means over polarisations. The film is free-standing and has that mean ε, and the sunlight is AM1.5G. The sphere is far smaller than the wavelength, and a value for a range is a mean over photon energy.", "The lowest plasmon is taken as the first energy at which ε₁ rises through zero with an ε₂ under 2, or under 5 if that zero is sharp. The strongest peak of energy loss can lie far higher. Over 8 eV ε₁ often grazes zero, so the plasmon can be many eV wide, and another zero could have counted. Its energy hasn't been tested against measurement."], "structure": {"cell": {"a": 3.728, "b": 6.467, "c": 9.697}, "sites": [["Ba", "2a", 0, 0, 0], ["Ni", "2d", 0.5, 0, 0.5], ["Ni", "8l", 0, 0.1851, 0.3242], ["P", "4j", 0.5, 0, 0.2743]], "relaxed_in": "r²SCAN", "starting_structure": "a calculated one from the Alexandria database"}, "values": {"unscreened_plasma_energy_of_free_electrons_eV": 3.05, "least_unscreened_plasma_energy_over_polarisations_eV": 1.85, "polarisation_of_plasmon_and_onset": "along a", "lowest_plasmon_eV": 12.8, "interband_onset_eV": null, "reflectance_percent": {"450 nm": 45, "550 nm": 49, "633 nm": 50, "650 nm": 50}, "permittivity_at_633_nm": {"ε1": 0.11, "ε2": 16}, "interband_ε2": {"0.5 eV": 61, "0.75 eV": 32, "1 eV": 19, "1.25 eV": 17, "1.5 eV": 18, "2 eV": 16, "3 eV": 8.9, "5 eV": 5.0}, "colour_CIELAB": {"L*": 76, "a*": -1, "b*": 4, "C*": 5}, "sunlight_absorbed_by_an_opaque_piece_percent": 47, "daylight_through_a_10_nm_film_percent": 30, "width_of_hyperbolic_range_eV": 0.0, "absorption_of_a_small_sphere_in_water_um2_per_um3": {"400 to 700 nm": 21, "700 to 1350 nm": 7.1}, "mean_interband_ε2_from_800_to_2500_nm": 26}, "ground_state": {"method": "r²SCAN", "program": "dft", "energy_above_hull_meV_per_atom": 116, "magnetic_order": "none"}, "notes_on_the_results": {"notes": ["The free electrons' plasma energy is 3.05 eV (3.6 along a, 3.4 along b and 1.9 along c). The plasmon is given for light polarised along a, where the crystal conducts best. That polarisation's ε₁ first rises through zero at 1.43 eV, but with an ε₂ of 17 that is too damped to count as a plasmon. The lowest zero that is sharp, or has little loss, is the plasmon at 12.80 eV.", "Up to 8 eV, the mean ε₂ of the transitions between bands has a local peak of 6.2 at 5.9 eV. For light polarised along a, the ε₂ of the transitions between bands is already over 1 at 0.3 eV, the lowest energy that is looked at, so no onset is given. A clear window, in which it stays under 1 just above the plasmon, is looked for only where the plasmon lies under 5 eV.", "At 633 nm, by axis, ε is 2.0 + 16i along a, −0.74 + 17i along b and −0.96 + 16i along c. Depending on the polarisation, it reflects 48% along a, 52% along b and 51% along c, a contrast of 4 points.", "The absorption of a small sphere of it in water has no strong, clear peak between 0.5 and 5 eV, but rises to 48 μm² per μm³ by 5 eV. The sphere's plasmon needs ε₁ near −3.5 and a small ε₂.", "From 2.80 eV to 4.43 eV, ε₁ is negative for one polarisation and positive for another, and that is the widest of several such stretches. But to count as hyperbolic it has to be larger in size than ε₂ in both, and no such range is 0.05 eV wide. Within that stretch it comes nearest at 4.04 eV, where ε is −2.1 + 5.9i along a, 0.20 + 6.9i along b and 2.7 + 5.0i along c."]}, "run_times": {"this_property": ["r²SCAN single point with independent-particle optics (8 atoms, 540 k-points, 270-point k-mesh for the optics, 123 bands, k·p interpolation between the k-points): 2.9 min on 4 vCPUs (Intel Xeon)."]}}